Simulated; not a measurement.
{"formula": "BiTaO4", "space_group": "I4_1/a", "property": "Seebeck coefficient against doping and temperature", "of": {"carriers": "electrons"}, "method": {"name": "Boltzmann equation at a constant relaxation time, on r²SCAN's bands with spin–orbit coupling", "program": "The DFT code and BoltzTraP2 26.3.1", "known_error": "In our only tests with gaps over 1 eV in r²SCAN, on three oxides and TiCoSb, whose gaps reach 2.2 eV, it fell short of all 14 measured coefficients, typically by a third."}, "notes": ["BoltzTraP2 interpolated the bands from 233 k-points that symmetry leaves distinct, and misses further points near the edges by about 1 meV.", "Each mass is that of one parabolic band with as many electrons and the same conductivity or Seebeck coefficient.", "The values without an axis are for grains of all orientations side by side.", "While one sign of carrier conducts, the coefficient depends on how the relaxation time changes with energy, and not on its length. The second set of values has scattering in proportion to the density of states, which in doped crystals missed measurements by more, nearly always falling short, and sometimes had the wrong sign.", "Doping only moves the Fermi level in the static crystal's bands, which is crude at 10²¹ per cm³. Phonon drag and polarons are left out, and whether the crystal can be so doped or so heated isn't calculated.", "The remaining notes are on the crystal's structure and ground state.", "With spin–orbit coupling a gap in r²SCAN is usually too narrow, so it needn't be nearer the real one than the gap without."], "caution": "Some of these results are doubtful; see the notes after them.", "structure": {"origin_choice": 2, "cell": {"a": 5.324, "c": 11.322}, "sites": [["Bi", "4a", 0, 0.25, 0.125], ["Ta", "4b", 0, 0.25, 0.625], ["O", "16f", 0.1718, 0.0073, 0.7137]], "relaxed_in": "r²SCAN", "starting_structure": "a calculated one from the Alexandria database"}, "values": {"net_doping_per_cm3": [1e+18, 1e+19, 1e+20, 1e+21], "seebeck_coefficient_microvolt_per_K": {"300 K": [-750, -551, -354, -167], "600 K": [-821, -622, -424, -228], "900 K": [-852, -653, -455, -256]}, "seebeck_coefficient_with_scattering_by_density_of_states_microvolt_per_K": {"300 K": [-695, -497, -302, -132], "600 K": [-804, -606, -409, -222], "900 K": [-856, -658, -460, -266]}, "seebeck_coefficient_by_axis_microvolt_per_K": {"a": {"300 K": [-748, -550, -353, -166], "600 K": [-825, -626, -428, -233], "900 K": [-859, -660, -462, -264]}, "c": {"300 K": [-752, -554, -357, -167], "600 K": [-810, -612, -414, -215], "900 K": [-832, -633, -435, -234]}}, "conductivity_over_relaxation_time_1e18_per_ohm_m_s": {"300 K": [0.0082, 0.082, 0.81, 7.5], "600 K": [0.0066, 0.066, 0.66, 6.3], "900 K": [0.0059, 0.059, 0.59, 5.7]}, "conductivity_over_relaxation_time_by_axis_1e18_per_ohm_m_s": {"a": {"300 K": [0.0088, 0.088, 0.87, 8.0], "600 K": [0.0072, 0.072, 0.72, 6.9], "900 K": [0.0065, 0.065, 0.65, 6.4]}, "c": {"300 K": [0.007, 0.07, 0.7, 6.5], "600 K": [0.0055, 0.055, 0.55, 5.2], "900 K": [0.0046, 0.046, 0.45, 4.3]}}, "fermi_level_above_the_conduction_band_bottom_eV": {"300 K": [-0.16, -0.1, -0.04, 0.03], "600 K": [-0.38, -0.26, -0.14, -0.02], "900 K": [-0.62, -0.44, -0.26, -0.07]}, "conductivity_mass_in_electron_masses": {"300 K": [3.4, 3.4, 3.5, 3.8], "600 K": [4.2, 4.2, 4.3, 4.4], "900 K": [4.8, 4.8, 4.8, 4.9]}, "seebeck_mass_in_electron_masses": {"300 K": [7.3, 7.3, 7.3, 7.1], "600 K": [6.3, 6.3, 6.3, 6.1], "900 K": [5.3, 5.3, 5.3, 5.1]}, "highest_power_factor_over_relaxation_time_1e10_W_per_m_K2_s": {"300 K": 21, "600 K": 33, "900 K": 38}, "doping_at_that_power_factor_per_cm3": {"300 K": 1e+21, "600 K": 1e+21, "900 K": 1e+21}, "seebeck_coefficient_at_that_power_factor_microvolt_per_K": {"300 K": -167, "600 K": -228, "900 K": -256}, "gap_of_these_bands_eV": 3.23}, "ground_state": {"method": "r²SCAN", "program": "dft", "energy_above_hull_meV_per_atom": 66, "magnetic_order": "none"}, "notes_on_the_results": {"notes": ["The bands have a gap of 3.23 eV, against a gap of 3.81 eV without spin–orbit coupling.", "Within 0.3 eV of their bottom, the conduction bands have minima at a point near k = (0.13, 0.38, 0.01) (4 valleys) and at the zone-boundary point k = (0.5, 0, 0.5) (2 valleys, 0.15 eV higher). Here k is in the reciprocal axes of the conventional cell. Valleys with a barrier of under 15 meV between them count as one.", "The highest power factor is sought among the dopings of 10¹⁷ to 10²¹ per cm³ that give the coefficient the carriers' own sign, and leave the Fermi level within 0.5 eV of the gap. At 300, 600 and 900 K it is still rising at one of those limits.", "The remaining notes are on the crystal's structure and ground state.", "The crystal lies 66 meV per atom above another structure of this formula, a measured one (COD 1532721) in space group Pnna.", "Without spin–orbit coupling, a wide gap in r²SCAN of an oxide of Bi is typically within about 10% of the measured edge of absorption."]}, "run_times": {"this_property": ["r²SCAN+SOC single point with band energies, 3 runs (12 atoms, 75 k-points): from 9 s (bands at 39 k-points) to 31 s (bands at 198 k-points) on 16 vCPUs (Intel Xeon), summing to 52 s.", "BoltzTraP2, band interpolation and Boltzmann transport (12 atoms, 7 bands, 233 irreducible k-points): 5 s on 4 vCPUs (AMD EPYC).", "BoltzTraP2, band interpolation and search for valleys (12 atoms, 7 bands, 233 irreducible k-points): 3 s on 4 vCPUs (AMD EPYC).", "Together these used 14 vCPU-minutes."]}}